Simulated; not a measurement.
{"formula": "HgAs2S4", "space_group": "C2/m", "property": "electric field gradients and quadrupole couplings", "method": {"name": "r²SCAN+rVV10", "program": "dft", "known_error": "These runs use's own PAW data, which differ from the ground state's."}, "notes": ["The gradients are for atoms at rest. Vzz is the tensor's principal value of largest size. A coupling is the size of eQVzz/h, for the isotope's tabulated quadrupole moment Q (Stone, IAEA, INDC(NDS)-0833, 2021). A site's number counts its element's sites in the structure's order.", "Spin–orbit coupling is left out, which can move the gradients at and beside Hg. In our tests it moved some heavy elements' by next to nothing, and Bi's in Bi₂Se₃ by over half.", "The remaining notes are on the crystal's structure and ground state.", "The gap in r²SCAN+rVV10 is typically 20 to 30% too narrow, by our tests."], "structure": {"cell": {"a": 14.369, "b": 3.712, "c": 13.481, "beta": 118.66}, "sites": [["Hg", "2a", 0, 0, 0], ["Hg", "2c", 0, 0, 0.5], ["As", "4i", 0.2374, 0, 0.3805], ["As", "4i", 0.3468, 0, 0.1217], ["S", "4i", 0.0149, 0, 0.8322], ["S", "4i", 0.1657, 0, 0.6658], ["S", "4i", 0.3018, 0, 0.9361], ["S", "4i", 0.3609, 0, 0.5658]], "relaxed_in": "r²SCAN+rVV10", "starting_structure": "a guess, made by putting other elements into another crystal's structure, and relaxing or resizing it with learned potentials"}, "values": {"sites": {"Hg1": {"Vzz_1e21_V_per_m2": -62.3, "asymmetry": 0.15, "Vzz_axis": "towards a neighbouring S", "isotope": "201Hg", "quadrupole_coupling_size_MHz": 583, "highest_NQR_line_MHz": 292}, "Hg2": {"Vzz_1e21_V_per_m2": -63.3, "asymmetry": 0.15, "Vzz_axis": "towards a neighbouring S", "isotope": "201Hg", "quadrupole_coupling_size_MHz": 593, "highest_NQR_line_MHz": 297}, "As1": {"Vzz_1e21_V_per_m2": -14.9, "asymmetry": 0.05, "isotope": "75As", "quadrupole_coupling_size_MHz": 112, "highest_NQR_line_MHz": 56.1}, "As2": {"Vzz_1e21_V_per_m2": -16.8, "asymmetry": 0.03, "isotope": "75As", "quadrupole_coupling_size_MHz": 126, "highest_NQR_line_MHz": 63.1}, "S1": {"Vzz_1e21_V_per_m2": 6.74, "asymmetry": 0.74, "isotope": "33S", "quadrupole_coupling_size_MHz": 11.3, "highest_NQR_line_MHz": 6.14}, "S2": {"Vzz_1e21_V_per_m2": 6.99, "asymmetry": 0.72, "isotope": "33S", "quadrupole_coupling_size_MHz": 11.7, "highest_NQR_line_MHz": 6.35}, "S3": {"Vzz_1e21_V_per_m2": 12.2, "asymmetry": 0.11, "isotope": "33S", "quadrupole_coupling_size_MHz": 20.4, "highest_NQR_line_MHz": 10.2}, "S4": {"Vzz_1e21_V_per_m2": 11.4, "asymmetry": 0.11, "isotope": "33S", "quadrupole_coupling_size_MHz": 19.1, "highest_NQR_line_MHz": 9.57}}}, "ground_state": {"method": "r²SCAN+rVV10", "program": "dft", "energy_above_hull_meV_per_atom": 59, "magnetic_order": "none"}, "notes_on_the_results": {"notes": ["We haven't compared a gradient at Hg1 and Hg2 with measurement, so the known error doesn't cover it."]}, "run_times": {"this_property": ["r²SCAN+rVV10 single point with electric field gradients (14 atoms, 144 k-points): 47 s on 4 vCPUs (Intel Xeon)."]}}